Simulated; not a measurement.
{"formula": "InAlP2", "space_group": "P-4m2", "property": "point defect", "of": {"defect": "C on P's site"}, "method": {"name": "HSE06 supercell at one k-point, with the atoms relaxed from where r²SCAN left them after a search in PBEsol, and corrected for its size, with r²SCAN's changes of energy in a larger supercell of 96 atoms", "program": "VASP 6.6.1, with our DFT code for the band gap and the permittivities, and pydefect 0.10.1 for the correction", "known_error": "Only two deep acceptors' levels were checked, which were 0.06 and 0.13 eV deeper than measured; those tests had no larger supercell and no relaxation in the hybrid."}, "notes": ["Only the nearest neighbours are listed, so longer bonds may be left out.", "A shallow level's depth isn't the hybrid's own, since the model takes its mass and permittivity from the study in r²SCAN.", "The remaining notes are on the crystal's structure and ground state.", "The gap in r²SCAN is typically 20 to 30% too narrow, by our tests."], "caution": "The crystal's structure or ground state is in some doubt; see the notes after the results.", "structure": {"cell": {"a": 4.017, "c": 5.693}, "sites": [["In", "1a", 0, 0, 0], ["Al", "1c", 0.5, 0.5, 0.5], ["P", "2g", 0, 0.5, 0.2725]], "relaxed_in": "r²SCAN", "starting_structure": "a calculated one, made by putting other elements into a structure from the Materials Project or the Crystallography Open Database and relaxing it with the learned potential PET-OMat"}, "values": {"host_band_gap_eV": 2.27, "stable_charges": [0, -1], "transition_levels": [{"charges": "0/-1", "above_valence_band_eV": 0.06, "below_conduction_band_eV": 2.21, "kind": "shallow acceptor"}]}, "ground_state": {"method": "r²SCAN", "program": "our DFT code", "energy_above_hull_meV_per_atom": 14, "magnetic_order": "none"}, "notes_on_the_results": {"notes": ["Charges from +3 to −1 were calculated, in a supercell of 48 atoms whose images lie 10.6 Å apart. There, at one mean-value k-point, away from Γ, VASP relaxed 22 defect structures with PBEsol, and then, with r²SCAN, the best at each charge that the defect held. A relaxation stops, often at its first step in the second functional, once it is predicted to gain under 4 meV more in the first or 8 meV in the second, and that gain is counted. One that runs out of steps may have up to 50 meV left. The size correction (after Kumagai and Oba) uses a static permittivity of 10.9.", "VASP then relaxed the perfect cell and five of the defect's structures in HSE06, on the same lattice. The perfect cell's atoms hardly moved. The valence-band top is the perfect cell's highest level, moved by r²SCAN's step from its k-point to the true top, and the gap of 2.3 eV is HSE06's by our DFT code.", "With r²SCAN, VASP also relaxed the states that are stable or nearly so in a larger supercell, of 96 atoms whose images lie 13.9 Å apart, and corrected them likewise. That changed their energies by −0.03 eV at −1. HSE06 wasn't run in that cell, and its energies at those charges are given the same changes.", "As the Fermi level rises through the gap, the defect's charge goes from 0 to −1. (0/−1) is shallow: no deeper state of its hole was found, and a hydrogen-like model with a calculated band mass of 0.5 free-electron masses binds it by roughly 0.057 eV. No positive state was found to be stable in the gap (though the crossing (+1/−1) lies only 0.39 eV inside the valence band).", "Counting from the valence-band top, the study from r²SCAN's energies, in the same gap, has (0/−1) shallow, about 0.057 eV from the valence-band top by a hydrogen-like model.", "At a charge of −1, it has 2 Al at 2.01 Å and 2 In at 2.24 Å, where P had 2 Al at 2.39 Å and 2 In at 2.54 Å.", "In HSE06 some of the charge is in a band at a charge of 0, so that state is left out.", "The defect's own relaxation in HSE06 gained 0.02 eV at +3, 0.02 eV at +2, 0.01 eV at +1 and 0.01 eV at −1.", "These further numbers aren't settled. A state at a charge of 0 isn't counted, since some of the charge is in a band. If it is counted, then by HSE06's own states, at +3, +2, +1, 0 and −1, (0/−1) lies 0.04 eV inside the valence band. The energy of so spread a hole depends on the cell. At its one k-point, the perfect crystal's highest filled level lies 0.38 eV below the valence-band top, and the hole gains up to 0.12 eV by exchange with itself.", "The remaining notes are on the crystal's structure and ground state.", "Another structure of this formula, one from Alexandria in space group I-42d, lies 14 meV per atom below the crystal."]}, "run_times": {"this_property": ["Our DFT code, r²SCAN single point (4 atoms, 96 k-points): 8 s on 4 vCPUs (Intel Xeon Platinum 8259CL).", "Our DFT code, HSE06 single point with band energies (4 atoms, 108 k-points, bands at 2 k-points): 9 s on 16 vCPUs (AMD EPYC).", "Our DFT code, r²SCAN single point with band energies (4 atoms, 245 k-points, bands at 4 k-points): 7 s on 4 vCPUs (AMD EPYC 7R43).", "Our DFT code, r²SCAN DFPT Γ-point phonons, permittivity and Born charges with their ground state (4 atoms, 150 k-points, 700-point k-mesh for the density and further k-points of its own for the field's response): 51 s on 4 vCPUs (Intel Xeon).", "pydefect, finite-size charge corrections, 29 runs: 2 to 3 s each on 4 vCPUs (AMD EPYC), summing to 61 s.", "Its runs, timed or not, include those on the perfect crystal, and the semilocal search for the defect's structures."]}}